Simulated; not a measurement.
{"formula": "Th3P4", "space_group": "I-43d", "property": "Bader charges", "method": {"name": "r²SCAN, with Bader's analysis of the density", "program": "our DFT code", "known_error": "In our tests on over 100 crystals, our DFT code's and VASP's mean charges of an element differed by 0.01 e in the median, and by about 0.3 e at most, in perchlorates, where our DFT code's match a calculation with all the electrons."}, "notes": ["A Bader charge is not an oxidation state: in a salt it's usually smaller, and in an alloy it also counts how the atoms share the space.", "Our own script averages the atoms' charges, and gives any maximum of the density on a bond between two like atoms of a non-metal or metalloid to those atoms.", "The values leave out spin–orbit coupling.", "The remaining notes are on the crystal's structure and ground state.", "With spin–orbit coupling a gap in r²SCAN is usually too narrow, so it needn't be nearer the real one than the gap without."], "structure": {"cell": {"a": 8.674}, "sites": [["Th", "12a", 0.375, 0, 0.25], ["P", "16c", 0.078, 0.078, 0.078]], "relaxed_in": "r²SCAN", "starting_structure": "a measured one from the Crystallography Open Database"}, "values": {"mean_charges_e": {"Th": 2.03, "P": -1.53}, "mean_basin_volumes_Å3": {"Th": 21.2, "P": 24.9}}, "ground_state": {"method": "r²SCAN", "program": "our DFT code", "energy_above_hull_meV_per_atom": 0, "magnetic_order": "none"}, "notes_on_the_results": {"notes": ["The remaining notes are on the crystal's structure and ground state.", "At its size, the gap in r²SCAN is typically 20 to 40% too narrow, by our tests, and can be under half the real one."]}, "run_times": {"this_property": ["Our DFT code, r²SCAN single point with Bader charges (14 atoms, 5×5×5 k-mesh): 20 s on 4 vCPUs (AMD EPYC)."]}}